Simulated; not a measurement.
{"material": "Pm-3n Mo₃Si(100) on Pm-3m YMg(100)", "family": "joints between two conductors", "design": {"substrate": "YMg", "film": "Mo3Si", "fit": 1}, "method": "One abrupt interface between two stoichiometric slabs in vacuum, at 0 K, with the film strained to the substrate. Indices are on the axes of each space group's standard setting. Each crystal was relaxed beforehand in r²SCAN+rVV10 in VASP. The learned potential PET-MAD ranked its faces and endings, and with D3 chose the arrangement, and but for magnetic metals and some other magnets set the film's thinning and inner displacements and each slab's far face, which DFT holds as they are. r²SCAN+rVV10 in our DFT code (PAW, 480 eV, dipole correction) relaxed up to 6 Å on each side of the interface, and the same atoms of each slab alone, for up to three pairs of endings. The values are those of the pair with the highest work of separation less the cost of its two cuts, which is the potential's less what the bare slabs gain in DFT.", "check_against_measurements": {"summary": "The works were compared with published values for 30 pairs. The 6 pairs of solid elements, whose values rest on estimated surface energies, were 0.27 J/m² off (root mean square), but the 24 of a metal on a carbide, nitride or boride, mostly measured as liquid drops and then raised by 28% (the median by which the solid metals' calculated surface energies exceed their liquids' measured surface tensions), were 1.3 J/m² too high on average, and their differences hardly beat predicting none (1.15 against 1.26 J/m²). The work functions of 41 faces, nearly all of elements, were 0.31 eV off, and 0.11 eV too low on average. Works between other compounds, and the distance, are unchecked. About a fifth of the library was added after this comparison: most of its magnets, ordered alloys and semimetals, every crystal of over 24 atoms, and those with Pr, Nd or a noble gas.", "properties": {"work of separation": {"bar": "missed, with an error in a change of 1.18 J/m², against a bar of 0.45 and 1.44 for predicting no change", "least_change_taken_as_resolved": "1.45 J/m²"}, "contact potential": {"bar": "missed, with an error in a change of 0.41 eV, against a bar of 0.30 and 0.82 for predicting no change", "least_change_taken_as_resolved": "0.45 eV"}}}, "warnings": ["Nothing tests how far the two crystals would react in time, or whether this interface could be grown. Other faces, endings or oxygen contents can give very different values."], "substrate": {"formula": "YMg", "space_group": "Pm-3m", "lattice_lengths_A": [3.802, 3.802, 3.802], "face": "(100)", "cells_in_the_ending": 1, "outer_planes_before_relaxing": "Y, Mg at 1.9 Å", "on_the_relaxed_bare_face": "each element's outermost atom lies at a depth of 0.0 Å for Y and 1.8 Å for Mg", "bare_work_function_eV": 3.03}, "film": {"formula": "Mo3Si", "space_group": "Pm-3n", "lattice_lengths_A": [4.884, 4.884, 4.884], "face": "(100)", "cells_in_the_ending": 1, "outer_planes_before_relaxing": "Mo, Mo₂Si at 1.2 Å, Mo at 2.4 Å", "on_the_relaxed_bare_face": "each element's outermost atom lies at a depth of 0.0 Å for Mo and 1.0 Å for Si", "note": "The lattice lengths are the unstrained crystal's, and the bare levels the strained film's.", "bare_work_function_eV": 4.09}, "fit": "5 cells of Mo₃Si(100) on 8 of YMg(100), with [02-1] along [011], in 115.7 Å² and 164 atoms; the film is strained by −1.5% and −1.5% in the plane and +0.8% along its normal", "values": {"work_of_separation_J_per_m2": 2.94, "shortest_distance_across_A": 2.66, "contact_potential_eV": 1.06}, "standard_errors": {"work_of_separation_J_per_m2": 0.02, "contact_potential_eV": 0.34, "shortest_distance_across_A": 0.09}, "definitions": {"work_of_separation_J_per_m2": "The energy to part the interface into two relaxed slabs, with the film still strained.", "shortest_distance_across_A": "The shortest distance between an atom of the substrate and one of the film.", "contact_potential_eV": "The film's work function less the substrate's, on the bare faces that join.", "standard_errors": "Rough allowances for tied endings, a field in a slab, charge in r²SCAN's bands or a semimetal's gap on the k-mesh. They aren't statistical, and leave out the method's own error."}, "search": ["the learned potential PET-MAD, with D3's dispersion, relaxed 32 placings of 4 pairs of endings, and has a work of separation of 3.05 J/m² for this one", "YMg ends, before relaxing and in one cell of its face, in Y, Mg at 1.9 Å", "Mo₃Si ends, before relaxing and in one cell of its face, in Mo, Mo₂Si at 1.2 Å, Mo at 2.4 Å"], "other_endings": ["in the same DFT with Mo₃Si ending in Mo₂Si, Mo at 1.2 Å, Mo₂Si at 2.4 Å, which ranks 0.07 J/m² behind: contact potential +1.75 eV and work of separation 2.90 J/m², with a bare work function of 4.78 eV for Mo₃Si and Mo–Y nearest across (its joined cell's furthest atom, of Y, moved 1.02 Å)", "in the same DFT with YMg ending in Mg, Y at 1.9 Å, which ranks 0.50 J/m² behind: contact potential +0.50 eV and work of separation 2.43 J/m², with a bare work function of 3.59 eV for YMg and Si–Mg nearest across (its joined cell's furthest atom, of Mg, moved 1.23 Å; less sure, for a rearranged joined cell)", "another pair of endings ties with the first, in this ranking or in the potential's alone, so its values could have come first"], "bonding": "shortest distance across 2.66 Å (Mo–Y, the film's atom first); contacts within 1.17 times their covalent radii and 0.7 Å of both atoms' shortest: Mo–Y 22.5 per nm² at 2.66–3.46 Å, Si–Y 5.2 per nm² at 2.90–3.46 Å, Mo–Mg 0.9 per nm² at 3.38 Å", "structure": {"cell_A": [[7.605, 7.605, 0.0], [-7.605, 7.605, 0.0], [0.0, 0.0, 40.32]], "symbols": "Mg Y Mg Y Mg Y Mg Y Mg Y Mg Y Mg Y Mg Y Mg Y Mg Y Mg Y Mg Y Mg Y Mg Y Mg Y Mg Y Mg Y Mg Y Mg Y Mg Y Mg Y Mg Y Mg Y Mg Y Mg Y Mg Y Mg Y Mg Y Mg Y Mg Y Mg Y Mg Y Mo Mo Si Mo Mo Mo Si Mo Mo Mo Si Mo Mo Mo Si Mo Mo Mo Si Mo Mo Mo Si Mo Mo Mo Si Mo Mo Mo Si Mo Mo Mo Si Mo Mo Mo Si Mo Mo Mo Si Mo Mo Mo Si Mo Mo Mo Si Mo Mo Mo Si Mo Mo Mo Si Mo Mo Mo Si Mo Mo Mo Si Mo Mo Mo Si Mo Mo Mo Si Mo Mo Mo Si Mo Mo Mo Si Mo Mo Mo Si Mo Mo Mo Si Mo Mo Mo Si Mo Mo Mo Si Mo", "substrate_atoms": 64, "positions_from_the_learned_potential_A": [[-1.9, 5.7, 7.2], [3.8, 11.41, 9.14], [-1.9, 5.7, 11.05], [-3.8, 3.8, 12.93], [-1.9, 5.7, 14.83], [-3.69, 3.83, 16.72], [-1.86, 6.06, 18.64], [-3.75, 4.6, 20.59], [-1.9, 9.51, 7.2], [-3.8, 7.6, 9.14], [-1.9, 9.51, 11.05], [-3.8, 7.6, 12.93], [-1.9, 9.51, 14.83], [-3.84, 7.7, 16.69], [-1.9, 9.51, 18.72], [-4.32, 7.84, 20.38], [-5.7, 9.51, 7.2], [7.6, 7.6, 9.14], [-5.7, 9.51, 11.05], [0.0, 0.0, 12.93], [1.9, 1.9, 14.83], [7.48, 7.58, 16.72], [1.48, 1.93, 18.66], [-0.05, 14.38, 20.6], [1.9, 5.7, 7.2], [-0.0, 3.8, 9.14], [1.9, 5.7, 11.05], [0.0, 3.8, 12.93], [1.9, 5.7, 14.83], [-0.07, 3.9, 16.74], [1.9, 5.71, 18.81], [-0.15, 4.02, 20.67], [1.9, 9.51, 7.2], [-0.0, 7.6, 9.14], [1.9, 9.51, 11.05], [0.0, 7.6, 12.93], [1.9, 9.51, 14.83], [0.1, 7.68, 16.77], [2.33, 9.45, 18.67], [0.24, 7.77, 20.74], [1.9, 13.31, 7.2], [-0.0, 11.41, 9.14], [-5.7, 5.7, 11.05], [-0.0, 11.41, 12.93], [1.9, 13.31, 14.83], [0.04, 11.31, 16.69], [-5.7, 5.71, 18.29], [0.55, 11.17, 20.37], [-1.9, 13.31, 7.2], [3.8, 3.8, 9.14], [-1.9, 13.31, 11.05], [3.8, 3.8, 12.93], [5.7, 5.7, 14.83], [3.69, 3.72, 16.77], [-1.94, 12.94, 18.64], [3.56, 3.65, 20.75], [5.7, 9.51, 7.2], [3.8, 7.6, 9.14], [-1.9, 1.9, 11.05], [3.8, 7.6, 12.93], [-1.9, 1.9, 14.83], [3.86, 7.51, 16.74], [5.7, 9.5, 18.87], [3.96, 7.37, 20.67], [-5.33, 6.79, 33.01], [1.53, 12.17, 33.01], [-3.42, 4.92, 33.12], [-2.66, 7.2, 32.15], [-4.56, 5.3, 30.72], [-2.29, 4.54, 30.72], [-4.95, 7.97, 30.73], [-2.66, 7.2, 29.57], [-5.33, 6.82, 28.32], [1.52, 12.15, 28.32], [-3.43, 4.92, 28.32], [-2.67, 7.2, 27.11], [-4.57, 5.3, 25.85], [-2.29, 4.54, 25.87], [-4.95, 7.96, 25.86], [-2.67, 7.22, 24.65], [-5.29, 6.81, 23.35], [1.49, 12.16, 23.35], [-3.46, 4.88, 23.46], [-2.55, 7.05, 22.26], [-0.77, 5.27, 33.01], [-1.51, 3.05, 33.01], [1.14, 3.4, 33.12], [1.9, 5.68, 32.15], [0.0, 3.78, 30.72], [2.27, 3.02, 30.72], [-0.38, 6.45, 30.73], [1.9, 5.68, 29.57], [-0.76, 5.3, 28.32], [-1.52, 3.02, 28.32], [1.14, 3.4, 28.32], [1.9, 5.68, 27.1], [-0.01, 3.78, 25.86], [2.27, 3.01, 25.9], [-0.39, 6.42, 25.91], [1.9, 5.68, 24.66], [-0.8, 5.31, 23.44], [-1.55, 3.04, 23.44], [1.17, 3.45, 23.31], [1.89, 5.7, 22.18], [0.75, 9.83, 33.01], [0.01, 7.61, 33.01], [2.66, 7.96, 33.12], [3.42, 10.25, 32.15], [1.52, 8.34, 30.72], [3.8, 7.59, 30.72], [1.14, 11.01, 30.73], [3.42, 10.24, 29.57], [0.76, 9.86, 28.32], [-0.0, 7.58, 28.32], [2.66, 7.96, 28.32], [3.42, 10.25, 27.1], [1.52, 8.35, 25.9], [3.8, 7.59, 25.86], [1.15, 11.01, 25.86], [3.39, 10.21, 24.63], [0.71, 9.86, 23.47], [-0.0, 7.6, 23.63], [2.63, 7.92, 23.32], [3.32, 10.13, 22.25], [5.31, 8.31, 33.01], [4.57, 6.09, 33.01], [-0.38, 14.05, 33.12], [0.38, 1.12, 32.15], [6.08, 6.82, 30.72], [0.75, 13.67, 30.72], [5.7, 9.49, 30.73], [0.38, 1.12, 29.57], [5.32, 8.34, 28.32], [4.56, 6.06, 28.32], [-0.38, 14.05, 28.32], [0.38, 1.12, 27.1], [6.09, 6.83, 25.87], [0.76, 13.67, 25.86], [5.7, 9.49, 25.85], [0.41, 1.16, 24.63], [5.36, 8.33, 23.44], [4.6, 6.05, 23.43], [-0.35, 14.09, 23.47], [0.48, 1.24, 22.25], [-3.81, 11.35, 33.01], [-4.55, 9.13, 33.01], [-1.9, 9.48, 33.12], [-1.14, 11.77, 32.15], [-3.04, 9.86, 30.72], [-0.77, 9.11, 30.72], [4.18, 4.92, 30.73], [-1.14, 11.77, 29.57], [-3.81, 11.38, 28.32], [-4.57, 9.11, 28.32], [-1.9, 9.48, 28.32], [-1.13, 11.77, 27.11], [-3.04, 9.86, 25.89], [-0.77, 9.11, 25.89], [4.19, 4.95, 25.91], [-1.13, 11.76, 24.65], [-3.8, 11.36, 23.64], [-4.52, 9.11, 23.47], [-1.9, 9.48, 23.14], [-1.25, 11.92, 22.26]], "relaxed_positions_A": [[-1.9, 5.7, 7.2], [3.8, 11.41, 9.14], [-1.9, 5.7, 11.05], [-3.8, 3.8, 12.93], [-1.9, 5.7, 14.83], [-3.7, 3.84, 16.74], [-1.83, 6.09, 18.67], [-3.71, 4.54, 20.55], [-1.9, 9.51, 7.2], [-3.8, 7.6, 9.14], [-1.9, 9.51, 11.05], [-3.8, 7.6, 12.93], [-1.9, 9.51, 14.83], [-3.84, 7.69, 16.69], [-1.9, 9.51, 18.7], [-4.31, 7.78, 20.41], [-5.7, 9.51, 7.2], [7.6, 7.6, 9.14], [-5.7, 9.51, 11.05], [0.0, 0.0, 12.93], [1.9, 1.9, 14.83], [7.5, 7.57, 16.74], [1.5, 1.92, 18.66], [-0.09, 14.46, 20.55], [1.9, 5.7, 7.2], [-0.0, 3.8, 9.14], [1.9, 5.7, 11.05], [0.0, 3.8, 12.93], [1.9, 5.7, 14.83], [-0.06, 3.91, 16.76], [1.9, 5.7, 18.85], [-0.16, 3.95, 20.67], [1.9, 9.51, 7.2], [-0.0, 7.6, 9.14], [1.9, 9.51, 11.05], [0.0, 7.6, 12.93], [1.9, 9.51, 14.83], [0.13, 7.68, 16.78], [2.31, 9.48, 18.66], [0.24, 7.8, 20.77], [1.9, 13.31, 7.2], [-0.0, 11.41, 9.14], [-5.7, 5.7, 11.05], [0.0, 11.41, 12.93], [1.9, 13.31, 14.83], [0.04, 11.32, 16.69], [-5.7, 5.71, 18.31], [0.52, 11.23, 20.4], [-1.9, 13.31, 7.2], [3.8, 3.8, 9.14], [-1.9, 13.31, 11.05], [3.8, 3.8, 12.93], [5.7, 5.7, 14.83], [3.67, 3.72, 16.77], [-1.97, 12.92, 18.67], [3.55, 3.61, 20.76], [5.7, 9.51, 7.2], [3.8, 7.6, 9.14], [-1.9, 1.9, 11.05], [3.8, 7.6, 12.93], [-1.9, 1.9, 14.83], [3.87, 7.49, 16.75], [5.7, 9.5, 18.76], [3.96, 7.45, 20.67], [-5.33, 6.79, 33.03], [1.53, 12.18, 33.03], [-3.42, 4.93, 33.14], [-2.66, 7.21, 32.17], [-4.56, 5.31, 30.74], [-2.29, 4.55, 30.74], [-4.94, 7.97, 30.75], [-2.66, 7.21, 29.59], [-5.33, 6.83, 28.34], [1.52, 12.15, 28.34], [-3.43, 4.93, 28.34], [-2.67, 7.2, 27.11], [-4.56, 5.3, 25.86], [-2.29, 4.53, 25.88], [-4.95, 7.97, 25.86], [-2.67, 7.23, 24.67], [-5.31, 6.82, 23.37], [1.5, 12.16, 23.37], [-3.46, 4.88, 23.42], [-2.54, 7.04, 22.25], [-0.77, 5.27, 33.03], [-1.51, 3.05, 33.03], [1.14, 3.41, 33.14], [1.9, 5.69, 32.17], [0.0, 3.79, 30.74], [2.27, 3.03, 30.74], [-0.38, 6.45, 30.75], [1.9, 5.69, 29.59], [-0.76, 5.31, 28.34], [-1.52, 3.03, 28.34], [1.14, 3.41, 28.34], [1.9, 5.69, 27.11], [0.01, 3.79, 25.84], [2.28, 3.03, 25.91], [-0.4, 6.42, 25.91], [1.9, 5.69, 24.66], [-0.81, 5.33, 23.39], [-1.55, 3.04, 23.43], [1.19, 3.45, 23.28], [1.9, 5.69, 22.23], [0.75, 9.84, 33.03], [0.01, 7.62, 33.03], [2.66, 7.97, 33.14], [3.42, 10.25, 32.17], [1.52, 8.35, 30.74], [3.8, 7.59, 30.74], [1.14, 11.01, 30.75], [3.42, 10.25, 29.59], [0.76, 9.87, 28.34], [-0.0, 7.59, 28.34], [2.66, 7.97, 28.34], [3.42, 10.25, 27.12], [1.52, 8.35, 25.91], [3.79, 7.59, 25.85], [1.14, 11.02, 25.86], [3.38, 10.21, 24.66], [0.71, 9.87, 23.47], [-0.02, 7.63, 23.63], [2.61, 7.93, 23.28], [3.29, 10.16, 22.3], [5.31, 8.32, 33.03], [4.57, 6.1, 33.03], [-0.38, 14.05, 33.14], [0.38, 1.13, 32.17], [6.08, 6.83, 30.74], [0.75, 13.68, 30.74], [5.7, 9.49, 30.75], [0.38, 1.13, 29.59], [5.32, 8.35, 28.34], [4.56, 6.07, 28.34], [-0.38, 14.05, 28.34], [0.38, 1.12, 27.12], [6.09, 6.84, 25.88], [0.76, 13.68, 25.86], [5.7, 9.49, 25.85], [0.41, 1.16, 24.66], [5.35, 8.34, 23.43], [4.6, 6.05, 23.39], [-0.35, 14.1, 23.42], [0.5, 1.23, 22.3], [-3.81, 11.36, 33.03], [-4.55, 9.14, 33.03], [-1.9, 9.49, 33.14], [-1.14, 11.77, 32.17], [-3.04, 9.87, 30.74], [-0.77, 9.11, 30.74], [4.18, 4.93, 30.75], [-1.14, 11.77, 29.59], [-3.8, 11.39, 28.34], [-4.57, 9.11, 28.34], [-1.9, 9.49, 28.34], [-1.13, 11.78, 27.11], [-3.03, 9.87, 25.91], [-0.78, 9.12, 25.91], [4.19, 4.96, 25.91], [-1.14, 11.75, 24.67], [-3.79, 11.35, 23.63], [-4.52, 9.11, 23.47], [-1.9, 9.49, 23.06], [-1.27, 11.93, 22.25]], "largest_force_eV_per_A": 0.039}, "run_times": ["structure search with the learned potential PET-MAD and D3 (164 atoms): 342 s on 16 vCPUs (AMD EPYC).", "r²SCAN+rVV10 relaxation of a slab in our DFT code, 7 runs (64 to 164 atoms): 38 to 554 s each on 16 vCPUs (AMD EPYC, Intel Xeon).", "r²SCAN+rVV10 single point of a slab in our DFT code, 3 runs (164 atoms): 249 to 370 s each on 60 vCPUs (Intel Xeon).", "r²SCAN+rVV10 single point of a slab in our DFT code, 4 runs (64 to 100 atoms): 26 to 155 s each on 16 vCPUs (AMD EPYC, Intel Xeon)."]}